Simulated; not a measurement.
{"formula": "Mn3As2", "space_group": "C2/m", "property": "surface energy and work function", "of": {"face": "(2 0 -1)", "terminations": ["Mn, with MnAs at 1.22 Å beneath it as cut", "MnAs, with As at 0.62 Å beneath it as cut"]}, "method": {"name": "r²SCAN on a slab", "program": "dft", "known_error": "In our r²SCAN tests on four faces of Fe and Ni, work functions were 0.25 to 1.0 eV too low, and Fe's mean surface energy matched measurement; other magnets' are untested."}, "notes": ["The slab was started in the crystal's magnetic order, and no other was tried at the face.", "The surface stress is rough: in our test on one face of a metal, it went from 0.8 to 1.9 N/m with the mesh and the thickness.", "The moments are sizes, for each element's outermost atoms, however deep those lie. Each is within a sphere whose radius is about 0.4 of its atom's shortest bond, so a change in that bond at the face changes the value by that alone.", "The cut breaks 19.5 Mn–As (2.51 to 2.80 Å) and 3.9 Mn–Mn (3.07 Å) bonds per nm², for the two new faces together.", "The slab's two sides differ, so its energy and stress are their means, and any pair of numbers is in the order of the terminations.", "The slab is bare and stoichiometric. A learned potential (PET-OMat) chose its cut and starting positions, from which r²SCAN relaxed it, with its middle held. A reconstruction may have been missed, and no other thickness was tried.", "The remaining notes are on the crystal's structure and ground state.", "A non-collinear magnetic order, of which none was calculated, may be lower.", "r²SCAN can give a metal moments that are too large, or that the real one lacks, and can choose the wrong order.", "r²SCAN's large moments on Mn made several metals' volumes over 5% too large in our tests."], "caution": "The crystal's structure or ground state is in some doubt; see the notes after the results.", "structure": {"cell": {"a": 13.318, "b": 3.73, "c": 9.263, "beta": 132.11}, "sites": [["Mn", "2a", 0, 0, 0], ["Mn", "2d", 0, 0.5, 0.5], ["Mn", "4i", 0.1206, 0, 0.4211], ["Mn", "4i", 0.2003, 0, 0.8282], ["As", "4i", 0.2521, 0, 0.316], ["As", "4i", 0.4419, 0, 0.1606]], "relaxed_in": "r²SCAN", "starting_structure": "a calculated one from the Materials Project", "slab": {"atoms": 40, "thickness_A": 13.3, "surface_cell": {"a": 3.73, "b": 13.77, "gamma": 90.0}}}, "values": {"mean_surface_energy_J_per_m2": 0.88, "work_function_eV": [3.45, 4.63], "mean_tensile_surface_stress_averaged_over_directions_N_per_m": 0.1, "outer_atoms_move_out_from_slab_middle_A": [{"Mn": -0.7}, {"Mn": -0.18, "As": 0.1}], "moment_within_spheres_of_topmost_atoms_μB": [{"Mn": 3.88}, {"Mn": 3.88}], "their_moment_within_spheres_in_the_crystal_μB": [{"Mn": 4.09}, {"Mn": 3.83}]}, "ground_state": {"method": "r²SCAN", "program": "dft", "energy_above_hull_meV_per_atom": 31, "magnetic_order": "antiferromagnetic", "kind_of_order_is_decided_in_this_method": false}, "notes_on_the_results": {"notes": ["Another cut of this face gives 0.79 J/m².", "The remaining notes are on the crystal's structure and ground state.", "The crystal lies 31 meV per atom above another structure of this formula, one from our own calculations in space group Ibam.", "The magnetic order is undecided, since the lowest states are too close to rank with confidence."]}, "run_times": {"this_property": ["The learned potential PET-OMat, first guess at the structure, which DFT may not use (20 atoms): 8 s on 4 vCPUs (AMD EPYC).", "The learned potential PET-OMat, screening and relaxations of candidate slabs, 3 runs (at most 96 atoms): from 49 s (1 face) to 4.2 min (15 faces) on 16 vCPUs (AMD EPYC), summing to 6.5 min.", "r²SCAN relaxation in a fixed cell (40 atoms, 30 k-points, spin-polarised, cell with vacuum, 5 steps): 7 s on one H100 GPU.", "r²SCAN relaxation in a fixed cell, 4 runs (spin-polarised, cell with vacuum): from 2.9 min (80 atoms, 15 k-points, 5 steps) to 14 min (60 atoms, 20 k-points, 6 steps) on 16 vCPUs, summing to 35 min.", "r²SCAN single point, 8 runs (spin-polarised): from 34 s (20 atoms, 648 k-points) to 13 min (60 atoms, 45 k-points, cell with vacuum) on 16 vCPUs, summing to 28 min.", "r²SCAN single point (80 atoms, 32 k-points, spin-polarised, cell with vacuum): 12 s on one H100 GPU.", "Together these used 19 vCPU-hours and 19 s of an H100.", "These runs were for 5 cuts of its faces together."]}}